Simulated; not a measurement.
{"formula": "La14YMg", "space_group": "Amm2", "property": "electric field gradients and quadrupole couplings", "method": {"name": "r²SCAN", "program": "dft", "known_error": "These runs use the DFT code's usual PAW data, as the ground state did."}, "notes": ["The gradients are for atoms at rest. Vzz is the tensor's principal value of largest size. A coupling is the size of eQVzz/h, for the isotope's tabulated quadrupole moment Q (Stone, IAEA, INDC(NDS)-0833, 2021). A site's number counts its element's sites in the structure's order.", "The gradients are those of the magnetic state, whose order, uneven filling of the orbitals or slight distortion can give a site a gradient or an asymmetry that the structure's symmetry forbids. Where it makes a site's atoms differ, the largest is given. An NQR line leaves out the hyperfine field of that order, which would split it."], "caution": "Some of these results are doubtful; see the notes after them.", "values": {"sites": {"La1": {"Vzz_1e21_V_per_m2": 1.77, "asymmetry": 0.98, "isotope": "139La", "quadrupole_coupling_size_MHz": 8.82, "highest_NQR_line_MHz": 1.69}, "La2": {"Vzz_1e21_V_per_m2": -0.96, "asymmetry": 0.75, "Vzz_axis": "along a", "isotope": "139La", "quadrupole_coupling_size_MHz": 4.8, "highest_NQR_line_MHz": 0.966}, "La3": {"Vzz_1e21_V_per_m2": 3.32, "asymmetry": 0.18, "Vzz_axis": "at 78° to its shortest bond (to La)", "isotope": "139La", "quadrupole_coupling_size_MHz": 16.6, "highest_NQR_line_MHz": 3.54}, "La4": {"Vzz_1e21_V_per_m2": -2.89, "asymmetry": 0.11, "Vzz_axis": "at 81° to its shortest bond (to La)", "isotope": "139La", "quadrupole_coupling_size_MHz": 14.4, "highest_NQR_line_MHz": 3.08}, "La5": {"Vzz_1e21_V_per_m2": 4.17, "asymmetry": 0.7, "Vzz_axis": "at 72° to its shortest bond (to La)", "isotope": "139La", "quadrupole_coupling_size_MHz": 20.8, "highest_NQR_line_MHz": 4.22}, "La6": {"Vzz_1e21_V_per_m2": -8.83, "asymmetry": 0.02, "Vzz_axis": "towards a neighbouring Mg", "isotope": "139La", "quadrupole_coupling_size_MHz": 44.0, "highest_NQR_line_MHz": 9.42}, "La7": {"Vzz_1e21_V_per_m2": -9.77, "asymmetry": 0.5, "Vzz_axis": "at 85° to its shortest bond (to La)", "isotope": "139La", "quadrupole_coupling_size_MHz": 48.7, "highest_NQR_line_MHz": 10.2}, "Y": {"Vzz_1e21_V_per_m2": -4.54, "asymmetry": 0.08}, "Mg": {"Vzz_1e21_V_per_m2": 0.21, "asymmetry": 0.22, "isotope": "25Mg", "quadrupole_coupling_size_MHz": 1.01, "highest_NQR_line_MHz": 0.301}}}, "structure": {"cell": {"a": 11.638, "b": 8.779, "c": 11.343}, "sites": [["La", "2a", 0, 0, 0], ["La", "2a", 0, 0, 0.4065], ["La", "4c", 0.2363, 0, 0.6228], ["La", "4c", 0.2685, 0, 0.2032], ["La", "4d", 0, 0.2211, 0.7017], ["La", "4e", 0.5, 0.2112, 0.6948], ["La", "8f", 0.2552, 0.2127, 0.9154], ["Y", "2b", 0.5, 0, 0.4272], ["Mg", "2b", 0.5, 0, 0.9721]], "relaxed_in": "r²SCAN", "starting_structure": "a calculated one from the Alexandria database"}, "ground_state": {"method": "r²SCAN", "program": "dft", "energy_above_hull_meV_per_atom": null, "magnetic_order": "ferromagnetic"}, "notes_on_the_results": {"notes": ["At La2, a coarser mesh of k-points changes the gradient by 8%.", "At Y and Mg, a coarser mesh of k-points may change the gradient by up to a quarter, or by 0.04 × 10²¹ V/m² where it is small.", "Where the asymmetry is near 1, Vzz's sign and axis say little.", "The remaining notes are on the crystal's structure and ground state.", "DFT often gives a metal weak moments that the real one lacks, so this one's may not be real.", "We don't give the energy above the hull, which is in doubt."]}, "run_times": {"this_property": ["r²SCAN single point with electric field gradients (16 atoms, 360 k-points, spin-polarised): 22 min on 16 vCPUs (Intel Xeon).", "r²SCAN single point with electric field gradients on a coarser k-mesh as a check (16 atoms, 144 k-points, spin-polarised): 11 min on 16 vCPUs (Intel Xeon).", "Together these used 8.8 vCPU-hours."]}}